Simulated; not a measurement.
{"formula": "Ag4ZnGa4", "space_group": "I4/mmm", "property": "optical response and colour of a metal", "method": {"name": "r²SCAN", "program": "dft", "known_error": "In our tests on 21 metals, its reflectance near 633 nm missed the measured one by 4 percentage points in the median, but by 19 to 28 in copper, TiN and AuAl₂, and in an earlier test by 38 in VN."}, "notes": ["The spectrum is that of independent particles, without local fields or spin–orbit coupling. The free electrons' damping isn't calculated, but taken as 0.1 eV. The transitions between bands are smeared by 0.1 eV, and their lifetimes, which would smooth peaks and dips, are left out.", "A reflectance is a flat surface's at normal incidence, and the colour is that of its mirror reflection in daylight. They and ε are means over polarisations. The film is free-standing and has that mean ε, and the sunlight is AM1.5G. The sphere is far smaller than the wavelength, and a value for a range is a mean over photon energy.", "r²SCAN puts the filled d bands of Ag too high, so any transitions from them begin too low, in a true metal by some tenths of an eV.", "The lowest plasmon is taken as the first energy at which ε₁ rises through zero with an ε₂ under 2, or under 5 if that zero is sharp. The strongest peak of energy loss can lie far higher. Over 8 eV ε₁ often grazes zero, so the plasmon can be many eV wide, and another zero could have counted. Its energy hasn't been tested against measurement."], "structure": {"cell": {"a": 8.687, "c": 3.992}, "sites": [["Ag", "8h", 0.3354, 0.3354, 0], ["Zn", "2a", 0, 0, 0], ["Ga", "8i", 0.3344, 0, 0]], "relaxed_in": "r²SCAN", "starting_structure": "a calculated one from the Alexandria database"}, "values": {"unscreened_plasma_energy_of_free_electrons_eV": 6.72, "least_unscreened_plasma_energy_over_polarisations_eV": 5.88, "polarisation_of_plasmon_and_onset": "along c", "lowest_plasmon_eV": 11.7, "interband_onset_eV": null, "reflectance_percent": {"450 nm": 79, "550 nm": 81, "633 nm": 82, "650 nm": 82}, "permittivity_at_633_nm": {"ε1": -31, "ε2": 24}, "interband_ε2": {"0.5 eV": 100, "0.75 eV": 106, "1 eV": 80, "1.25 eV": 59, "1.5 eV": 46, "2 eV": 22, "3 eV": 9.3, "5 eV": 2.9}, "plasmonic_quality_−ε1/ε2_at_633_nm": 1.3, "colour_CIELAB": {"L*": 92, "a*": 0, "b*": 1, "C*": 1}, "sunlight_absorbed_by_an_opaque_piece_percent": 19, "daylight_through_a_10_nm_film_percent": 15, "width_of_hyperbolic_range_eV": 0.0, "absorption_of_a_small_sphere_in_water_um2_per_um3": {"400 to 700 nm": 7.7, "700 to 1350 nm": 1.7}, "mean_interband_ε2_from_800_to_2500_nm": 78}, "ground_state": {"method": "r²SCAN", "program": "dft", "energy_above_hull_meV_per_atom": 83, "magnetic_order": "none"}, "notes_on_the_results": {"notes": ["The free electrons' plasma energy is 6.72 eV (5.9 across c and 8.1 along c). The plasmon is given for light polarised along c, where the crystal conducts best. With the transitions between bands, the lowest plasmon lies at 11.70 eV, where that polarisation's ε₁ rises through zero and ε₂, with the free electrons' part, is 1.2.", "For light polarised along c, the ε₂ of the transitions between bands is already over 1 at 0.3 eV, the lowest energy that is looked at, so no onset is given. A clear window, in which it stays under 1 just above the plasmon, is looked for only where the plasmon lies under 5 eV.", "At 633 nm, depending on the polarisation, it reflects 81% across c and 84% along c, a contrast of 3 points.", "The absorption of a small sphere of it in water has no strong, clear peak between 0.5 and 5 eV, but rises to 176 μm² per μm³ by 5 eV. The sphere's plasmon needs ε₁ near −3.5 and a small ε₂."]}, "run_times": {"this_property": ["r²SCAN single point with independent-particle optics (9 atoms, 375 k-points, 117 bands, k·p interpolation between the k-points): 74 s on 4 vCPUs (AMD EPYC)."]}}